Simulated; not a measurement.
{"formula": "SrGeO3", "space_group": "P2_1/c", "property": "surface energy and band edges", "of": {"face": "(1 0 0)", "termination": "O, with Sr at 0.24 Å beneath it as cut"}, "method": {"name": "r²SCAN on a slab, with HSE06 for the band edges that are marked so", "program": "dft", "known_error": "In our tests on ten faces, ionisation energies were on average 0.4 eV off in HSE06 and 0.8 in r²SCAN, and up to 1.1 and 1.7 too low (MgO), and seven faces' affinities 0.3 and 0.4 eV off on average, and up to 0.9 and 1.2; the surface energy is untested."}, "notes": ["The band edges are the crystal's own, and leave out the face's states in the gap.", "The cut breaks 7.7 Sr–O (2.42 Å) bonds per nm², for the two new faces together.", "The slab is bare and stoichiometric. A learned potential (PET-OMat) chose its cut and starting positions, from which r²SCAN relaxed it, with its middle held. A reconstruction may have been missed.", "The remaining notes are on the crystal's structure and ground state.", "The gap in r²SCAN is typically 20 to 30% too narrow, by our tests."], "caution": "The crystal's structure or ground state is in some doubt; see the notes after the results.", "structure": {"cell": {"a": 6.873, "b": 5.049, "c": 10.247, "beta": 117.75}, "sites": [["Sr", "4e", 0.2163, 0.2378, 0.137], ["Ge", "4e", 0.4096, 0.7502, 0.498], ["O", "4e", 0.1763, 0.7419, 0.0245], ["O", "4e", 0.3402, 0.0646, 0.8846], ["O", "4e", 0.4525, 0.5509, 0.8683]], "relaxed_in": "r²SCAN", "starting_structure": "a calculated one from the Alexandria database", "slab": {"atoms": 60, "thickness_A": 18.2, "surface_cell": {"a": 5.05, "b": 10.25, "gamma": 90.0}}}, "values": {"surface_energy_J_per_m2": 0.58, "ionisation_energy_eV": 5.23, "electron_affinity_eV": 1.13, "ionisation_energy_hse06_eV": 6.04, "electron_affinity_hse06_eV": 0.82, "gap_at_face_eV": 3.87, "filled_surface_states_above_valence_top_eV": 0.23, "tensile_surface_stress_averaged_over_directions_N_per_m": 0.9, "outer_atoms_move_out_from_slab_middle_A": {"O": -0.06}}, "ground_state": {"method": "r²SCAN", "program": "dft", "energy_above_hull_meV_per_atom": 79, "magnetic_order": "none"}, "notes_on_the_results": {"notes": ["The remaining notes are on the crystal's structure and ground state.", "The crystal lies 79 meV per atom above another structure of this formula, a measured one (COD 1530475) in space group P-1."]}, "run_times": {"this_property": ["The learned potential PET-OMat, first guess at the structure, which DFT may not use (20 atoms): 8 s on 4 vCPUs (AMD EPYC).", "The learned potential PET-OMat, screening and relaxations of candidate slabs, 3 runs (at most 128 atoms): from 78 s (1 face) to 13 min (16 faces) on 16 vCPUs (AMD EPYC), summing to 16 min.", "r²SCAN relaxation in a fixed cell, 6 runs (cell with vacuum): from 22 s (40 atoms, 8 k-points, 4 steps) to 94 s (120 atoms, 6 k-points, 6 steps) on 16 vCPUs (Intel Xeon), summing to 4.8 min.", "r²SCAN single point, 6 runs (cell with vacuum): from 23 s (80 atoms, 2 k-points) to 1.7 min (120 atoms, 6 k-points) on 16 vCPUs (Intel Xeon), summing to 3.9 min.", "r²SCAN single point, 6 runs: from 10 s (20 atoms, 36 k-points) to 29 s (40 atoms, 8 k-points, cell with vacuum) on 4 vCPUs (Intel Xeon), summing to 1.8 min.", "r²SCAN single point with band energies, 3 runs (cell with vacuum): from 75 s (60 atoms, 8 k-points, bands at 18 k-points) to 3.9 min (120 atoms, 6 k-points, bands at 17 k-points) on 16 vCPUs (Intel Xeon), summing to 6.5 min.", "r²SCAN single point with band energies, 2 runs (20 atoms, bands at 1 k-point): 6 s (18 k-points) and 7 s (24 k-points) on 4 vCPUs (Intel Xeon).", "HSE06 single point with band energies (20 atoms, 18 k-points, bands at 1 k-point): 15 s on 16 vCPUs (Intel Xeon).", "HSE06 single point, 3 runs (cell with vacuum): from 71 s (40 atoms, 6 k-points) to 2.2 min (80 atoms, 2 k-points) on 16 vCPUs (Intel Xeon), summing to 4.6 min.", "Together these used 9.8 vCPU-hours.", "These runs were for 3 cuts of its faces together."]}}